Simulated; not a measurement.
{"formula": "Ni2ZrSb", "space_group": "P6_3/mmc", "property": "orbital make-up of the electronic states", "method": {"name": "r²SCAN, with Löwdin's projections of the states", "program": "our DFT code", "known_error": "In our tests on 61 crystals, our DFT code and VASP agreed within 0.05 eV on a centre and 1 point on a share nine times in ten, but another choice of orbitals often changes a share by 10 to 60% of itself, and typically moves a centre by 0.1 eV, or by 0.3 for an early metal's d and 0.7 for a metal's p."}, "notes": ["Our DFT code projects the states on free atoms' orbitals, made orthogonal by Löwdin's method, and our own script averages over energy, so counts and shares are approximate.", "A shell's centre is the mean energy of the middle 80% of its filled states, over all its element's atoms, and its marks are the means around their 10% and 90% points. Its count includes its share of the bonds, so a formally empty shell has one too.", "Energies are from the Fermi level, and states are counted down to −12 eV, or −17 for Zr 4d, Sb 5s and Sb 5p. A shell may have gaps between its marks, so its centre is a mean and needn't be a level. Weight in a distant band can pull a mark far out, and the centre too.", "Densities of states are of both spins, and are converged to about 5%, except beside narrow peaks and in dips. Those at the Fermi level are averaged over about 0.1 eV, so beside a steep edge they take in its tail.", "The rest of the states lies in shells that aren't named, such as most elements' outer s, or in no orbital, as between the atoms. Most metals' empty p shells aren't projected on, so their neighbours' counts and shares take in part of that weight.", "These states are calculated without spin–orbit coupling, which would split Sb 5p."], "structure": {"cell": {"a": 4.195, "c": 8.294}, "sites": [["Ni", "4f", "1/3", "2/3", 0.596], ["Zr", "2c", "1/3", "2/3", 0.25], ["Sb", "2a", 0, 0, 0]], "relaxed_in": "r²SCAN", "starting_structure": "a calculated one from the Open Quantum Materials Database"}, "values": {"filled_shells": {"Ni 3d": {"electrons_per_atom": 8.9, "centre_eV": -2.07, "lower_mark_eV": -3.5, "upper_mark_eV": -0.9}, "Zr 4d": {"electrons_per_atom": 3.2, "centre_eV": -2.59, "lower_mark_eV": -6.1, "upper_mark_eV": -0.5}, "Sb 5s": {"electrons_per_atom": 1.5, "centre_eV": -10.82, "lower_mark_eV": -11.6, "upper_mark_eV": -6.8}, "Sb 5p": {"electrons_per_atom": 3.7, "centre_eV": -4.37, "lower_mark_eV": -6.5, "upper_mark_eV": -1.1}}, "states_at_the_fermi_level_per_eV_per_atom": 0.71, "mean_states_per_eV_per_atom_in_ranges_from_the_fermi_level": {"−1.5 to 0 eV": 1.05, "−0.3 to 0 eV": 0.96, "0 to 0.3 eV": 0.46, "0 to 1.5 eV": 0.29}, "shares_at_the_fermi_level_percent": {"Ni 3d": 55, "Zr 4d": 27, "Sb 5p": 13, "Sb 5s": 1, "the rest": 5}, "states_at_the_fermi_level_per_eV_per_atom_of_its_element": {"Ni 3d": 0.78, "Zr 4d": 0.76, "Sb 5s": 0.019, "Sb 5p": 0.36}}, "ground_state": {"method": "r²SCAN", "program": "our DFT code", "energy_above_hull_meV_per_atom": 30, "magnetic_order": "none"}, "notes_on_the_results": {"notes": ["Within 1.5 eV of the Fermi level the density of states, per eV and atom and averaged over about 0.1 eV, is highest (2.23) at −1.30 eV. Within 1.5 eV of the Fermi level it is lowest (0.13) at +0.75 eV."]}, "run_times": {"this_property": ["Our DFT code, r²SCAN single point with density of states (8 atoms, 500 k-points, 2,592-point k-mesh for the density of states): 38 s on 4 vCPUs (AMD EPYC)."]}}